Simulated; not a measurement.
{"formula": "Pb4CmF11", "space_group": "R3m", "property": "electric field gradients and quadrupole couplings", "method": {"name": "r²SCAN", "program": "dft", "known_error": "In our tests on 74 crystals, none a known magnet or with a U, 83 quadrupole couplings lay typically 10% from the measured ones, but small ones can be far off, and in four salts with nearly degenerate d orbitals Fe's Mössbauer splittings were mostly 1.6 to 3 times too large."}, "notes": ["The gradients are for atoms at rest. Vzz is the tensor's principal value of largest size. A site's number counts its element's sites in the structure's order.", "Spin–orbit coupling is left out, which can move the gradients at and beside Pb and Cm. In our tests it moved some heavy elements' by next to nothing, and Bi's in Bi₂Se₃ by over half.", "We haven't compared a gradient at Pb1, Pb2, Pb3 and Pb4 with measurement, so the known error doesn't cover it.", "The gradients are those of the magnetic state, whose order, uneven filling of the orbitals or slight distortion can give a site a gradient or an asymmetry that the structure's symmetry forbids. Where it makes a site's atoms differ, the largest is given.", "The remaining notes are on the crystal's structure and ground state.", "Nearly all the compounds of Cm from which the hull is built are copies of like elements' compounds, so a missing competing phase is likelier than usual.", "Without spin–orbit coupling, the gap in r²SCAN of a halide of Tl or Pb is typically about 10% too narrow.", "With spin–orbit coupling a gap in r²SCAN is usually too narrow, so it needn't be nearer the real one than the gap without.", "r²SCAN can choose the wrong magnetic order, or give one to a crystal that really has none."], "caution": "The crystal's structure or ground state is in some doubt; see the notes after the results.", "values": {"sites": {"Pb1": {"Vzz_1e21_V_per_m2": -2.48, "asymmetry": 0.0}, "Pb2": {"Vzz_1e21_V_per_m2": -10.5, "asymmetry": 0.0}, "Pb3": {"Vzz_1e21_V_per_m2": 6.5, "asymmetry": 0.0}, "Pb4": {"Vzz_1e21_V_per_m2": 6.12, "asymmetry": 0.0}, "Cm": {"Vzz_1e21_V_per_m2": null}, "F1": {"Vzz_1e21_V_per_m2": -0.53, "asymmetry": 0.01, "Vzz_axis": "along c (towards a neighbouring Pb)"}, "F2": {"Vzz_1e21_V_per_m2": -3.21, "asymmetry": 0.0, "Vzz_axis": "along c (towards a neighbouring F)"}, "F3": {"Vzz_1e21_V_per_m2": -0.009, "asymmetry": 0.04, "Vzz_axis": "along c (along its bonds to F and Pb)"}, "F4": {"Vzz_1e21_V_per_m2": -0.88, "asymmetry": 0.0, "Vzz_axis": "along c (towards a neighbouring Pb)"}, "F5": {"Vzz_1e21_V_per_m2": 1.14, "asymmetry": 0.0, "Vzz_axis": "along c (towards a neighbouring Pb)"}, "F6": {"Vzz_1e21_V_per_m2": -2.19, "asymmetry": 0.0, "Vzz_axis": "along c"}, "F7": {"Vzz_1e21_V_per_m2": -0.4, "asymmetry": 0.0, "Vzz_axis": "along c (towards a neighbouring Pb)"}, "F8": {"Vzz_1e21_V_per_m2": 0.112, "asymmetry": 0.0, "Vzz_axis": "along c (towards a neighbouring Pb)"}, "F9": {"Vzz_1e21_V_per_m2": 2.11, "asymmetry": 0.0, "Vzz_axis": "along c (towards a neighbouring Cm)"}, "F10": {"Vzz_1e21_V_per_m2": 1.71, "asymmetry": 0.0, "Vzz_axis": "along c (towards a neighbouring Cm)"}, "F11": {"Vzz_1e21_V_per_m2": -0.27, "asymmetry": 0.0, "Vzz_axis": "along c (towards a neighbouring Pb)"}}}, "structure": {"cell": {"a": 4.12, "c": 51.777}, "sites": [["Pb", "3a", 0, 0, 0], ["Pb", "3a", 0, 0, 0.1981], ["Pb", "3a", 0, 0, 0.4002], ["Pb", "3a", 0, 0, 0.5994], ["Cm", "3a", 0, 0, 0.7964], ["F", "3a", 0, 0, 0.0484], ["F", "3a", 0, 0, 0.1058], ["F", "3a", 0, 0, 0.1523], ["F", "3a", 0, 0, 0.2494], ["F", "3a", 0, 0, 0.3516], ["F", "3a", 0, 0, 0.4621], ["F", "3a", 0, 0, 0.5479], ["F", "3a", 0, 0, 0.6494], ["F", "3a", 0, 0, 0.7499], ["F", "3a", 0, 0, 0.844], ["F", "3a", 0, 0, 0.9499]], "relaxed_in": "r²SCAN", "starting_structure": "a guess, made by putting other elements into another crystal's structure, with its cell estimated from like compounds, by learned potentials and a fit to DFT's volumes"}, "ground_state": {"method": "r²SCAN", "program": "dft", "energy_above_hull_meV_per_atom": 33, "magnetic_order": "ferromagnetic", "kind_of_order_is_decided_in_this_method": false}, "notes_on_the_results": {"notes": ["In 10²¹ V/m², Vzz comes out as +4.77 (asymmetry 0.00) at Cm. That isn't given as a value, since the f shell may be partly filled, and this calculation can't be relied on for which of its orbitals are filled.", "By Löwdin's projections, F2's p orbital along the axis of Vzz holds 1.90 electrons, and the two across it 1.87 each on average; F6's p orbital along the axis of Vzz holds 1.89 electrons, and the two across it 1.84 each on average; F9's p orbital along the axis of Vzz holds 1.86 electrons, and the two across it 1.87 each on average. These counts move charge from anions to cations, so they compare only between sites with like neighbours, and to about 0.03 electron. In our tests an imbalance of under 0.2 electron followed the gradient poorly.", "The remaining notes are on the crystal's structure and ground state.", "The crystal's relaxation began in space group Cm with 16 atoms in the primitive cell, and ended within 0.03 Å of the higher symmetry of space group R3m.", "The magnetic order is undecided, since the lowest states are too close to rank with confidence."]}, "run_times": {"this_property": ["r²SCAN single point with electric field gradients (16 atoms, 162 k-points, spin-polarised): 49 s on 16 vCPUs (Intel Xeon).", "r²SCAN single point (16 atoms, 162 k-points, spin-polarised): 92 s on 16 vCPUs (Intel Xeon).", "Together these used 38 vCPU-minutes."]}}